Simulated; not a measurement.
{"formula": "Ba3ScBi3", "space_group": "Cmce", "property": "refractive index and optical absorption", "method": {"name": "r²SCAN with spin–orbit coupling, by independent particles, with the shift that would give HSE06's gap without the coupling, and without excitons, local fields or phonons", "program": "dft", "known_error": "In our tests it missed 15 measured gaps of compounds of Tl, Pb or Bi by 0.4 eV on average, mostly too low, and eight refractive indices were 4% too high."}, "notes": ["Each transition is smeared by 0.1 eV, which limits how well an onset is placed.", "The remaining notes are on the crystal's structure and ground state.", "The ground state's band edges weren't searched for again with spin–orbit coupling, so its gap with that may be too wide. The ground state's two gaps alone don't show whether spin–orbit coupling has inverted the bands.", "Without spin–orbit coupling, the gap in r²SCAN+rVV10 of a compound of Pb, Bi or Po can be far wider than the real one, as it is in PbTe and Bi₂Te₃.", "With spin–orbit coupling a gap in r²SCAN+rVV10 is usually too narrow, unless the bands are inverted, so it needn't be nearer the real one than the gap without."], "structure": {"cell": {"a": 21.758, "b": 7.482, "c": 14.494}, "sites": [["Ba", "8f", 0, 0.1761, 0.1554], ["Ba", "16g", 0.177, 0.186, 0.8675], ["Sc", "8d", 0.4152, 0, 0], ["Bi", "8f", 0, 0.2226, 0.3973], ["Bi", "16g", 0.1604, 0.2053, 0.6221]], "relaxed_in": "r²SCAN+rVV10", "starting_structure": "a calculated one from the Alexandria database"}, "values": {"refractive_index_at_long_wavelengths": 3.1, "electronic_permittivity": 9.64, "refractive_index_at_589_nm": 3.57, "refractive_index_at_589_nm_by_polarisation": {"along a": 3.36, "along b": 3.71, "along c": 3.65}, "birefringence_at_long_wavelengths": 0.157, "birefringence_at_589_nm": 0.345, "abbe_number": null, "onset_of_direct_absorption_at_1_per_μm_eV": 1.11, "onset_above_band_gap_eV": 0.17, "onset_of_direct_absorption_at_10_per_μm_eV": 1.59, "direct_absorption_at_589_nm_per_μm": 23, "efficiency_of_an_ideal_solar_cell_0.5_μm_thick_by_direct_absorption_percent": 26.7}, "ground_state": {"method": "r²SCAN+rVV10", "program": "dft", "energy_above_hull_meV_per_atom": 8, "magnetic_order": "none"}, "notes_on_the_results": {"notes": ["Every transition is moved up by 0.29 eV, which without the coupling would make the least direct gap 1.24 eV, as in HSE06. The coupling narrows r²SCAN's least direct gap by 0.29 eV, to 0.65 eV, which the shift makes 0.94 eV. It narrows r²SCAN's band gap by 0.29 eV, and the same change turns the 1.24 eV in HSE06 into 0.94 eV.", "The polarisations' onsets lie close together: their spread, from where one reaches 1 per μm to where all do, is 0.08 eV.", "Up to 8 eV, the mean ε₂, smoothed by 0.1 eV, has peaks of 10 at 2.6 eV and 9.6 at 4.3 eV.", "Light of 589 nm lies above the direct gap, so the index there is the real part of a complex one, which we haven't tested and which can change fast with the wavelength. The mean index doesn't rise from 656 nm to 486, where it is 3.60 and 3.28, so it has no Abbe number.", "Sunlight (AM1.5G) offers 51.4 mA/cm² above the band gap of 0.94 eV, of which a film 500 nm thick on a mirror, with no reflection at its front, absorbs 44.6. With only the radiative loss of a perfect absorber with that gap, a film's efficiency would be 26.7%.", "Without the coupling, by the same functional and shift, absorption would reach 1 per μm at 1.40 eV, which is 0.16 eV above its band gap of 1.24 eV; the spread between polarisations would be 0.12 eV; at 589 nm the absorption would be 21 per μm and the index 3.73; a film's efficiency would be 28.8%.", "The remaining notes are on the crystal's structure and ground state.", "The crystal lies 8 meV per atom above another structure of this formula, one built by analogy with a form of Ba₃ScSb₃, in space group P2_1/c."]}, "run_times": {"this_property": ["r²SCAN single point (28 atoms, 12 k-points): 39 s on 4 vCPUs (Intel Xeon).", "r²SCAN single point (28 atoms, 45 k-points): 26 s on 16 vCPUs (Intel Xeon).", "r²SCAN single point with band energies, 2 runs (28 atoms, 24 k-points): 22 s (bands at 4 k-points) and 2.1 min (bands at 29 k-points) on 16 vCPUs (Intel Xeon).", "HSE06 single point with band energies (28 atoms, 6 k-points, bands at 4 k-points): 41 s on 32 vCPUs (AMD EPYC).", "r²SCAN+SOC single point with band energies (28 atoms, 12 k-points, with a search for the band edges over many further k-points): 1.7 min on 16 vCPUs (Intel Xeon).", "r²SCAN+SOC ground state and band symmetries (28 atoms, 32 k-points): 20 min on 16 vCPUs (Intel Xeon).", "r²SCAN+SOC single point with independent-particle optics (28 atoms, 32 k-points, 256-point k-mesh for the optics, 892 bands): 34 min on 16 vCPUs (Intel Xeon).", "r²SCAN single point with independent-particle optics, 2 runs (28 atoms, 446 bands): 3.6 min (45 k-points, k·p interpolation between the k-points) and 3.9 min (32 k-points, 256-point k-mesh for the optics) on 16 vCPUs (Intel Xeon).", "Together these used 18 vCPU-hours."]}}